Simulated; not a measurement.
{"formula": "Ba2CuTaS6", "space_group": "P-3m1", "property": "magnetic moments under pressure", "method": {"name": "r²SCAN, from cells of slightly less and more volume with the shape and atoms relaxed, at 0 K", "program": "dft", "known_error": "In our tests of r²SCAN on three strongly magnetic metals, the net moment's fall with pressure was within 12% of the measured one in two of them, but three times too small in YFe₂, and in 29 crystals whose d ln m/d ln V was 1 or more, another meta-GGA found no magnetic order in half, and typically differed by a factor of two in the rest."}, "notes": ["The values leave out spin–orbit coupling."], "caution": "Some of these results are doubtful; see the notes after them.", "values": {"log_moment_slope_with_log_volume": null, "hydrostatic_bulk_modulus_GPa": null}, "structure": {"cell": {"a": 6.728, "c": 5.801}, "sites": [["Ba", "2d", "1/3", "2/3", 0.2291], ["Cu", "1a", 0, 0, 0], ["Ta", "1b", 0, 0, 0.5], ["S", "6i", 0.1673, 0.8327, 0.7537]], "relaxed_in": "r²SCAN", "starting_structure": "a calculated one from the Alexandria database"}, "ground_state": {"method": "r²SCAN", "program": "dft", "energy_above_hull_meV_per_atom": 85, "magnetic_order": "antiferromagnetic"}, "notes_on_the_results": {"notes": ["Under pressure no slope is given, since this state's structure is not its own minimum.", "Its elastic constants didn't settle whether the structure is mechanically stable, and these results are for it with its symmetry kept.", "The remaining notes are on the crystal's structure and ground state.", "Only some starts reach its moments, and DFT often gives such a metal moments that the real one lacks, so this one's may not be real.", "Relaxing the crystal in its magnetic order failed or led to another order, so its structure is not its own minimum."]}}